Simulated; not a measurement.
{"film": "Ir", "face": "Ir(111)", "precursor": "Ir(EtCp)(cod)", "co_reactants": ["(CH3)2NNH2"], "abbreviations": {"EtCpH": "1-ethylcyclopentadiene, C7H10", "EtCp": "ethylcyclopentadienyl, C7H9", "cod": "1,5-cyclooctadiene, C8H12"}, "about": "A calculated cycle of thermal atomic layer deposition (ALD), in growth on one face of the film itself, so it says nothing of nucleation on another material. Its values are calculated, and use a measurement only where they say so. The precursor and the process may never have been tried, and volatility wasn't calculated. * marks an adsorbed species, (g) a gas and (s) a solid. Formulas show which atoms are joined, and no multiple bonds.", "caveat": "In rev-vdW-DF2's tests of this slab with Cl, CO and an adatom, a finer k-mesh than the energies' moved an energy of adsorption by up to 0.02 eV (1.0%), a wider cell (where the site was the same) by 0.05 eV (2.3%), and more held layers by 0.06 eV (2.9%), where the percentages are of those energies' mean size.", "series": ["Thermal ALD on Ir(111) with (CH3)2NNH2, in which the metal's precursor changes", "Thermal ALD on Ir(111) from Ir(EtCp)(cod), in which the co-reactant changes", "Thermal ALD from Ir(EtCp)(cod) and (CH3)2NNH2, in which the film or its face changes"], "conditions": "Ir(EtCp)(cod) at 10 Pa for 2 s, then (CH3)2NNH2 at 100 Pa for 10 s, each followed by 5 s in vacuum.", "method": {"slab": "The slab was cut from the crystal at rev-vdW-DF2's lattice (a = 3.859 Å), and is 11.1 Å thick, with its lowest 67% of atoms held.", "dft": "Plane-wave PAW DFT in our DFT code. Each adsorbed fragment and each step was calculated alone on a slab about 11 to 14 Å wide. Learned potentials proposed poses and paths, and rev-vdW-DF2 gave the structures and the adsorbates' harmonic vibrations. r²SCAN+rVV10, optB88-vdW and RPBE are single points on those. optB88-vdW is close kin to rev-vdW-DF2, so their agreement shows little. RPBE has no dispersion, and can leave a molecule unbound on those structures, which acts as a false barrier to its landing, so its kinetics means little for bulky precursors.", "network": "The steps were listed by rule: the loss of each ligand, the scissions of small fragments, chosen transfers of H and of ligands, and the ways to volatile products. A step outside that list may be faster. A metal complex or silane that any of our cycles doses is taken only in the pose in which it lands, even where a step makes it on the face. Some have a form that is lower by 0.2 to about 2 eV, so such a step can be far too slow. A larger ligand breaks down only by the one or two routes that a rough search with the learned potential PET-MAD found easiest, and takes H in one order. That choice matters: for one Ru precursor, adding other cycles' carbon fragments cut the growth 7 to 600 times, and the precursor's own deposition thousands of times.", "rates": "Harmonic transition-state theory, on the adsorbates' own modes less a saddle's lowest, with those under 50 cm⁻¹ raised to that, and ideal gases with their full entropy. There's no tunnelling, and equivalent paths count once. Diffusion and a molecule's landing in its adsorbed state are assumed to have no barrier. An atom joins or leaves a solid, with no barrier, as a bare adatom. On a flat face a lone one usually lies well above the solid, so the last ligand may leave more easily at a real step or island. A metal atom can also do so with one of the face's O, as at a kink, and in a further run with one halogen. Either can give etching, which may or may not be real. Where DFT's layers of a compound film's own elements, or of Al or Zn, gather into islands, atoms also pass straight between those and the solids, which can speed etching as well as growth, though a step's values are a lone adatom's. Other atoms first have to leave theirs.", "simulation": "Our own mean-field rate equations, with 15 sites a nm² and nothing fitted to measurements, ran from the clean face for up to 100 cycles. Residues can go on building up for thousands, so even a growth that isn't marked as still changing may later fall, or stop. By-products never return, one with a metal, Si or B but no C or H leaves no faster than its vapour pressure in that functional allows (where it isn't also a reactant, and the calculated solids and 100 Pa of O2 can make it up; RPBE's is often many powers of ten above the others', and can give false etching), and the face keeps its structure. In a cycle, residues stay on top and block the face, and a solid that their chemical potentials favour is only noted. The precursor was also run by itself, on the steps that all its cycles on this face share, and once more with its metal's carbides, nitrides, oxides and phosphides free to grow and one atomic layer of the film within reach. Any carbon of its own can also become graphite, with no barrier, in a third such run, and in no other. In those three its own O, and its N except on a nitride, are crowded as its other fragments are. No other solid has a surface of its own, so the model can miss the growth of an oxide that ends a real window. The cycles ended sooner only where they repeated exactly, or were very slow to integrate. Any others are marked as still changing if their deposit varied by over 5% plus 0.005 atoms a nm² in the last 30, unless they swing. A swing's mean can depend on the time steps. Bare foreign adatoms that are under 1e-20 a site name no solid, unless the face also holds islands of them, or bare carbon chains.", "crowding": "A fragment's binding weakens as in DFT's layers of it, or of one with the same two or more atoms other than H, and steeply beyond the densest, which a small cell can make too sharp for a large ligand. Any other, and NH3, is raised by the layer's spreading pressure times its van der Waals footprint, and if it's volatile by at most its binding. Any attraction in DFT's layers is left out, unless single atoms gather into islands. A gas with a calculated vapour pressure counts as volatile above 1e-4 Pa, a sharp switch that can itself start or stop the growth. Only this cycle's own layers lend their curves, so another cycle on this face may crowd the same fragment differently. A molecule that may lie on top of the layer takes almost no room, so one that evaporates slowly can pile up past a layer. A metal complex's saddle is raised as its reactants are, and any other by the mean of its two sides. There are no hydrogen bonds between unlike species, so NH3 and H2O are hindered too much. In 5678 of our rev-vdW-DF2 calculations of a fragment or a saddle in a layer of another, made after this rule was chosen, the mean rise was 0.52 eV, and 0.80 eV by this rule, whose mean error was 0.50 eV (77% of the rises' mean size). 40% of those layers were of O, CO, Cl or F, and 75% on pure metals. A full layer can jam, since a step's products need their whole size in it, which can give a false lack of growth. Growth can be very sensitive to those sizes: making one residue 7% smaller cut one cycle's a hundredfold, and giving fragments that differ only in H their own sizes, in place of one, moved some onsets by over 200 K, in several functionals alike. The model also assumes that H crowds only H, that bare metal atoms crowd only each other, that a co-reactant's own O, N, halogen, Si, B, Al or Zn species crowd only each other (but for O beside a halide or oxide precursor), and that all the rest crowd each other. In DFT's layers those groups do crowd each other. The assumption stands in for a real layer's defects and for reactions on top of it, so the groups' amounts can add up to more than a real face holds. One further run has a single group. Where a layer was calculated in two cells, and its lone fragment binds more strongly in the wider one than in the narrower, that gain is left out, as is any smaller repulsion."}, "checks_against_measurements": ["This model missed our pass mark against published processes (70% of each outcome right, and temperatures within 50 K, better than guessing their median and 75% in order). So did an earlier version, whose cases guided its changes. It ran at its own doses, on flat faces, and is fitted to no case, but wasn't built blind to any. Growth counted, self-limited or not, at any temperature that the paper tried, unless one foreign solid stayed favoured. The figures are rev-vdW-DF2's. Its new cases are too few for a pass. Of 6 processes that grew the metal, it grew it in 3, but all of those are just old cases with one more dose. In 6 that grew an oxide or a nitride, it grew no metal, but nothing else either. For 7 precursors, its temperatures of decomposition were a mean 219 K from the published ones (42% of the absolute temperature; +162 K with its sign), or 120 K (23%; +40 K) if their carbon can become graphite, against 85 K for guessing their median. Many of the published ones are only upper bounds, and one is disputed. On the old cases, which are no test of the changes, it grew the metal in 19 of the 24 that did (RPBE in 4, and rev-vdW-DF2 in 2 if every adsorbate crowds every other), and wrongly in 3 of the 11 that didn't. It was off by 78 K (16%; +58 K) in 18 lowest reported temperatures of growth, against 47 K for guessing, and by 267 K (50%; +255 K) in 8 of decomposition, or 126 K (24%; +37 K) with graphite, against 86 K. Temperatures outside 50 to 650 °C count as those ends, and without graphite 9 of the 15 precursors didn't decompose below 650 °C. Most of the processes that grew the metal burn the ligands of Ru, Rh or Ir, and none confirms the model's growth from a chloride, or of a silicide or an aluminide.", "Against the tabulated enthalpies of 26 whole reactions of 12 precursors (halides, carbonyls and RuO₄), for each molecule of precursor, the mean absolute error was 1.57 eV (47% of the mean size) in rev-vdW-DF2, 1.59 (47%) in r²SCAN+rVV10, 1.94 (57%) in optB88-vdW and 1.76 (52%) in RPBE. Every one was too far uphill in every method, so the methods' spread doesn't show this error. VASP repeated three of them in all but RPBE, and was a further 0.05 to 0.36 eV uphill (2% to 13% of the error). In rev-vdW-DF2, 93 differences between them of over 0.3 eV (5.1 on average) were 15% off, and 95% had the right sign. So rev-vdW-DF2 missed our pass mark (0.5 eV and 15%). For 3 that burn two precursors' ligands, the mean absolute error was 5.53 eV (8.9% of the mean size) in rev-vdW-DF2, 4.46 (7.1%) in r²SCAN+rVV10, 5.67 (9.1%) in optB88-vdW and 4.88 (7.8%) in RPBE. So rev-vdW-DF2 missed our pass mark (the same).", "Against 15 barriers of small molecules on Ru, Rh, Ir and NiAl, derived from measurements (three are those of functionals that match molecular beams, one of them RPBE), the mean absolute error was 0.41 eV (46% of the mean size) in rev-vdW-DF2, 0.50 (55%) in r²SCAN+rVV10, 0.35 (39%) in optB88-vdW and 0.16 (18%) in RPBE. On average rev-vdW-DF2 put the 7 from the gas 0.56 eV (77%) too low, the 5 splittings on the surface 0.29 eV (31%) too low and the 3 recombinations 0.28 eV (22%) too high. In rev-vdW-DF2, 29 differences between them of over 0.2 eV (0.87 on average) were 58% off, and 86% had the right sign. So rev-vdW-DF2 missed our pass mark (0.2 eV and 25%, with differences under 50% off and 85% right in sign). RPBE met it. Trends between faces are barely tested. No measured case had a halogen, a precursor or a large ligand, or was on Mo or a silicide.", "Against 9 binding energies of H, O and small molecules on Ru, Rh and Ir, derived from measurements, the mean absolute error was 0.33 eV (29% of the mean size) in rev-vdW-DF2, 0.49 (43%) in r²SCAN+rVV10, 0.33 (29%) in optB88-vdW and 0.29 (25%) in RPBE. In rev-vdW-DF2, all of them were too strong. RPBE's error is mostly that of NH₃ and two alkanes, which it binds too weakly or not at all. In rev-vdW-DF2, 7 differences between them of over 0.2 eV (0.61 on average) were 25% off, and 100% had the right sign. So rev-vdW-DF2 missed our pass mark (0.2 eV and 25%, with differences under 50% off and 85% right in sign). Trends between faces are barely tested. No measured case had a halogen, a precursor or a large ligand, or was on Mo or a compound."], "this_network": {"fragments": 105, "steps": {"with a saddle": 144, "with no saddle on their lowest proposed path": 2, "with an estimated top": 4}, "layers": 13}, "how_steps_are_given": "Each functional's list is the reaction energy and the barrier (electronic, in eV), and log10 of the rate constant per second at 200, 300 and 400 °C. All are for the bare face, and count from reactants that lie apart, so crowding changes them. A rate is the constant times each reactant's coverage, and a landing's is for one site at its dose's pressure. The bonds and the prefactor are rev-vdW-DF2's, and the prefactor goes with the electronic barrier at 300 °C. The lists of fastest steps rank only scissions, chosen transfers and desorption, and not additions or most other reverse steps, which may be faster.", "cycle": {"simulation": "rev-vdW-DF2's at 400 °C", "outcome": "no growth of Ir, with solid C favoured", "route": "A closed route for one unit of film, which doesn't run at any useful rate. It's pieced together from the commonest steps in any of that simulation's cycles, with a preference for taking up a co-reactant and for ordinary by-products.", "net": {"reaction": "Ir(EtCp)(cod)(g) + 8 (CH3)2NNH2(g) → Ir(s) + cyclo[C(CHCH3)CHCHCHCH](g) + 13/2 HN(CH3)2(g) + 3/2 CH3NCH2(g) + 8 CH2NH(g)", "electronic energy, and free energy at 200, 300 and 400 °C with each gas at 1 bar, in eV": {"rev-vdW-DF2": [1.95, -6.01, -7.49, -8.97], "r²SCAN+rVV10": [2.5, -5.46, -6.95, -8.43], "optB88-vdW": [1.38, -6.59, -8.07, -9.55], "RPBE": [-1.06, -9.03, -10.51, -11.99]}, "agreement": "The functionals agree on the sign at 300 °C, where they differ by up to 3.56 eV, or 43% of its mean size.", "by_other_methods": {"about": "Enthalpy at 298 K, partly from measurement. The gases and the solid's free atoms are in each method, in Gaussians, with rev-vdW-DF2's vibrations. The atoms condense by their elements' measured enthalpies of sublimation (CRC Handbook, 2000), and a compound forms from its elements in rev-vdW-DF2. It has no spin–orbit coupling, whose lowering of a heavy atom would put deposition further downhill. No rate or simulation uses it. Against the tabulated enthalpies of 12 reductions of gaseous halides and oxides by H₂, the mean absolute error was 0.46 eV (20% of the mean size) in ωB97M-V, 0.55 (23%) in ωB97M(2) and 0.35 (15%) in CCSD(T). So ωB97M-V missed our pass mark (0.5 eV and 15%). On the 26 reactions by which the slabs' methods were checked, the mean absolute error was 0.72 eV (21% of the mean size) in ωB97M-V, 0.85 (25%) in ωB97M(2) and 0.32 (9.4%) in CCSD(T). On the 3 that burn ligands, the mean absolute error was 1.68 eV (2.7% of the mean size) in ωB97M-V, 1.68 (2.7%) in ωB97M(2) and 0.32 (2.1%) in CCSD(T) (on the 1 that gave a value). No scored case had Rh or Ir.", "enthalpy_at_25_°C_eV": {"CCSD(T)": 0.99, "ωB97M-V": 1.28, "ωB97M(2)": 2.14}}}, "doses": [{"dose": "Ir(EtCp)(cod)", "sum": "Ir(EtCp)(cod)(g) + 18 CCHCHC(C)CHC* + 7 CCHCHC* → Ir(s) + cyclo[C(CHCH3)CHCHCHCH](g) + 27 CCHCHCCHC*", "steps": [{"step": "Ir(EtCp)(cod)(g) → Ir(EtCp)(cod)*", "rev-vdW-DF2": [-1.34, 0.0, 3.6, 3.6, 3.5], "r²SCAN+rVV10": [-1.66, 0.0, 3.6, 3.6, 3.5], "optB88-vdW": [-1.46, 0.0, 3.6, 3.6, 3.5], "RPBE": [0.24, 0.24, -4.7, -4.1, -3.6]}, {"step": "Ir(EtCp)(cod)* → Ir(cyclo[CCH2CH2CHCHCH2CH2CH])(EtCp)* + H*", "rev-vdW-DF2": [-2.6, 0.51, 9.6, 10.2, 10.7], "r²SCAN+rVV10": [-3.0, 0.4, 10.8, 11.1, 11.4], "optB88-vdW": [-2.39, 0.58, 8.9, 9.6, 10.2], "RPBE": [-0.9, 1.08, 3.6, 5.2, 6.4], "bonds_at_the_saddle": "C–H 1.68 Å", "log10_prefactor": 14.7}, {"step": "Ir(cyclo[CCH2CH2CHCHCH2CH2CH])(EtCp)* → Ir(EtCp)* + cyclo[CCH2CH2CHCHCH2CH2CH]*", "note": "Its lowest proposed path had no saddle. Any further barrier is the height of a pose on that path over the lowest one.", "rev-vdW-DF2": [0.03, 1.37, 0.2, 2.8, 4.6], "r²SCAN+rVV10": [0.0, 1.45, -0.6, 2.0, 4.0], "optB88-vdW": [0.03, 1.33, 0.7, 3.1, 4.9], "RPBE": [-0.43, 1.27, 1.3, 3.6, 5.3], "log10_prefactor": 14.8}, {"step": "cyclo[CCH2CH2CHCHCH2CH2CH]* → cyclo[CCH2CH2CHCCH2CH2CH]* + H*", "rev-vdW-DF2": [-0.47, 0.14, 12.6, 12.7, 12.7], "r²SCAN+rVV10": [-0.57, 0.07, 13.0, 13.1, 13.1], "optB88-vdW": [-0.37, 0.25, 11.4, 11.7, 11.8], "RPBE": [-0.28, 0.3, 10.9, 11.2, 11.5], "bonds_at_the_saddle": "C–H 1.40 Å", "log10_prefactor": 13.9}, {"step": "cyclo[CCH2CH2CHCCH2CH2CH]* → cyclo[CCH2CH2CHCCHCH2CH]* + H*", "rev-vdW-DF2": [-0.38, 0.32, 10.5, 11.0, 11.3], "r²SCAN+rVV10": [-0.43, 0.3, 10.7, 11.1, 11.4], "optB88-vdW": [-0.33, 0.41, 9.6, 10.2, 10.7], "RPBE": [-0.3, 0.4, 9.7, 10.3, 10.7], "bonds_at_the_saddle": "C–H 1.51 Å", "log10_prefactor": 13.8}, {"step": "cyclo[CCH2CH2CHCCHCH2CH]* → cyclo[CCCH2CH2CCHCH2CH]* + H*", "rev-vdW-DF2": [-0.29, 0.32, 10.6, 11.1, 11.4], "r²SCAN+rVV10": [-0.42, 0.21, 11.7, 12.0, 12.2], "optB88-vdW": [-0.24, 0.41, 9.7, 10.3, 10.8], "RPBE": [-0.27, 0.36, 10.2, 10.8, 11.2], "bonds_at_the_saddle": "C–H 1.46 Å", "log10_prefactor": 13.9}, {"step": "Ir(EtCp)* → Ir(cyclo[C(CHCH3)CHCHCHCH])* + H*", "rev-vdW-DF2": [0.16, 0.78, 5.8, 7.0, 7.9], "r²SCAN+rVV10": [0.04, 0.83, 5.3, 6.6, 7.5], "optB88-vdW": [0.23, 0.81, 5.5, 6.8, 7.7], "RPBE": [0.61, 0.95, 4.0, 5.5, 6.6], "bonds_at_the_saddle": "C–H 1.87 Å", "log10_prefactor": 13.9}, {"step": "cyclo[CCCH2CH2CCHCH2CH]* → cyclo[CCCH2CH2CCCH2CH]* + H*", "rev-vdW-DF2": [-0.07, 0.69, 6.9, 8.0, 8.8], "r²SCAN+rVV10": [-0.18, 0.62, 7.6, 8.6, 9.3], "optB88-vdW": [-0.02, 0.77, 6.0, 7.3, 8.2], "RPBE": [-0.04, 0.74, 6.3, 7.5, 8.4], "bonds_at_the_saddle": "C–H 1.39 Å", "log10_prefactor": 14.0}, {"step": "Ir(cyclo[C(CHCH3)CHCHCHCH])* → Ir* + cyclo[C(CHCH3)CHCHCHCH]*", "rev-vdW-DF2": [-0.03, 0.7, 2.7, 4.2], "r²SCAN+rVV10": [-0.05, 1.29, -0.6, 1.7, 3.3], "optB88-vdW": [0.04, 0.7, 2.7, 4.2], "RPBE": [0.49, 1.71, -5.0, -2.0, 0.2], "bonds_at_the_saddle": "Ir–C 2.68 Å", "log10_prefactor": 13.0}, {"step": "cyclo[CCCH2CH2CCCH2CH]* → CCH2CH2CCCH2CHC*", "rev-vdW-DF2": [-0.8, 1.03, 2.8, 4.6, 5.9], "r²SCAN+rVV10": [-0.93, 1.01, 2.9, 4.7, 6.0], "optB88-vdW": [-0.78, 1.07, 2.3, 4.3, 5.6], "RPBE": [-0.93, 1.03, 2.8, 4.6, 5.9], "bonds_at_the_saddle": "C–C 1.93 Å", "log10_prefactor": 13.6}, {"step": "CCH2CH2CCCH2CHC* → CCH2CH2CCCHCHC* + H*", "rev-vdW-DF2": [0.07, 1.09, 3.6, 5.4, 6.6], "r²SCAN+rVV10": [0.11, 1.2, 2.4, 4.3, 5.7], "optB88-vdW": [0.02, 1.11, 3.4, 5.1, 6.4], "RPBE": [0.02, 1.12, 3.2, 5.0, 6.3], "bonds_at_the_saddle": "C–H 1.46 Å", "log10_prefactor": 14.9}, {"step": "CCH2CH2CCCHCHC* → CCH2CH2C* + CCHCHC*", "rev-vdW-DF2": [-0.35, 1.54, -2.4, 0.3, 2.3], "r²SCAN+rVV10": [-0.51, 1.61, -3.2, -0.3, 1.7], "optB88-vdW": [-0.17, 1.6, -3.1, -0.3, 1.8], "RPBE": [-0.23, 1.59, -3.0, -0.1, 1.9], "bonds_at_the_saddle": "C–C 1.94 Å", "log10_prefactor": 13.9}, {"step": "cyclo[C(CHCH3)CHCHCHCH]* → cyclo[C(CHCH3)CHCHCHCH](g)", "rev-vdW-DF2": [3.68, 3.68, -19.0, -12.3, -7.5], "r²SCAN+rVV10": [4.26, 4.26, -25.1, -17.3, -11.8], "optB88-vdW": [3.48, 3.48, -16.8, -10.5, -6.0], "RPBE": [1.67, 1.67, 2.4, 5.4, 7.5], "log10_prefactor": 20.1}, {"step": "CCHCHC(C)CHC* → CCHCHCCHC* + C*", "times": "18", "rev-vdW-DF2": [0.07, 1.46, -2.2, 0.4, 2.3], "r²SCAN+rVV10": [-0.01, 1.42, -1.8, 0.8, 2.6], "optB88-vdW": [0.04, 1.51, -2.7, 0.1, 2.0], "RPBE": [0.05, 1.61, -3.8, -0.9, 1.2], "bonds_at_the_saddle": "C–C 2.71 Å", "log10_prefactor": 13.3}, {"step": "CCH2CH2C* → CCH2CHC* + H*", "rev-vdW-DF2": [0.28, 0.99, 3.7, 5.4, 6.5], "r²SCAN+rVV10": [0.16, 0.93, 4.4, 5.9, 6.9], "optB88-vdW": [0.35, 1.08, 2.8, 4.6, 5.9], "RPBE": [0.43, 1.15, 2.1, 4.0, 5.3], "bonds_at_the_saddle": "C–H 1.63 Å", "log10_prefactor": 14.1}, {"step": "CCH2CHC* → CCHCHC* + H*", "rev-vdW-DF2": [-0.14, 0.8, 5.8, 7.1, 8.0], "r²SCAN+rVV10": [-0.23, 0.75, 6.4, 7.6, 8.4], "optB88-vdW": [-0.08, 0.9, 4.8, 6.2, 7.3], "RPBE": [-0.02, 0.93, 4.5, 6.0, 7.0], "bonds_at_the_saddle": "C–H 1.47 Å", "log10_prefactor": 14.1}, {"step": "C* + H* → CH*", "times": "9", "rev-vdW-DF2": [-0.47, 0.63, 6.5, 7.6, 8.4], "r²SCAN+rVV10": [-0.37, 0.68, 6.0, 7.2, 8.1], "optB88-vdW": [-0.5, 0.66, 6.2, 7.3, 8.2], "RPBE": [-0.54, 0.62, 6.6, 7.7, 8.5], "bonds_at_the_saddle": "C–H 1.53 Å", "log10_prefactor": 13.2}, {"step": "CCHCHC* + CH* → CHCCHCHC*", "times": "9", "note": "Its lowest proposed path had no saddle. Any further barrier is the height of a pose on that path over the lowest one.", "rev-vdW-DF2": [0.46, -1.8, 0.8, 2.7], "r²SCAN+rVV10": [0.66, 1.61, -4.1, -1.0, 1.1], "optB88-vdW": [0.28, 1.27, -0.4, 2.0, 3.6], "RPBE": [0.27, 1.25, -0.3, 2.1, 3.7], "log10_prefactor": 13.1}, {"step": "CHCCHCHC* + C* → CCHCHCCHC*", "times": "9", "rev-vdW-DF2": [-0.17, 1.11, 1.1, 3.2, 4.6], "r²SCAN+rVV10": [-0.1, 1.21, 0.0, 2.3, 3.9], "optB88-vdW": [-0.2, 1.07, 1.6, 3.5, 4.9], "RPBE": [-0.21, 1.1, 1.3, 3.3, 4.8], "bonds_at_the_saddle": "C–C 2.23 Å", "log10_prefactor": 13.0}, {"step": "Ir* → Ir(s)", "reaction_energy_eV": {"rev-vdW-DF2": -1.83, "r²SCAN+rVV10": -1.93, "optB88-vdW": -1.73, "RPBE": -1.72}}]}, {"dose": "(CH3)2NNH2", "sum": "8 (CH3)2NNH2(g) + 27 CCHCHCCHC* → 18 CCHCHC(C)CHC* + 13/2 HN(CH3)2(g) + 3/2 CH3NCH2(g) + 7 CCHCHC* + 8 CH2NH(g)", "steps": [{"step": "(CH3)2NNH2(g) → (CH3)2NNH2*", "times": "8", "rev-vdW-DF2": [-1.85, 0.0, 5.0, 5.0, 4.9], "r²SCAN+rVV10": [-2.19, 0.0, 5.0, 5.0, 4.9], "optB88-vdW": [-1.83, 0.0, 5.0, 5.0, 4.9], "RPBE": [-0.47, 0.0, 3.8, 3.1, 2.7]}, {"step": "CCHCHCCHC* → CHCCHCHC* + C*", "times": "9", "rev-vdW-DF2": [0.17, 1.29, -0.2, 2.1, 3.8], "r²SCAN+rVV10": [0.1, 1.31, -0.5, 1.9, 3.6], "optB88-vdW": [0.2, 1.27, -0.1, 2.2, 3.9], "RPBE": [0.21, 1.31, -0.4, 1.9, 3.6], "bonds_at_the_saddle": "C–C 2.23 Å", "log10_prefactor": 13.4}, {"step": "(CH3)2NNH2* → N(CH3)2* + NH2*", "times": "8", "rev-vdW-DF2": [-0.88, 0.2, 11.5, 11.8, 12.0], "r²SCAN+rVV10": [-0.96, 0.29, 10.6, 11.0, 11.3], "optB88-vdW": [-0.86, 0.17, 11.9, 12.1, 12.2], "RPBE": [-0.81, 0.2, 11.5, 11.8, 12.0], "bonds_at_the_saddle": "N–N 1.90 Å", "log10_prefactor": 13.5}, {"step": "CHCCHCHC* → CCHCHC* + CH*", "times": "9", "note": "Its lowest proposed path had no saddle. Any further barrier is the height of a pose on that path over the lowest one.", "rev-vdW-DF2": [-0.46, 3.3, 4.9, 6.1], "r²SCAN+rVV10": [-0.66, 0.95, 3.2, 4.9, 6.1], "optB88-vdW": [-0.28, 0.99, 2.8, 4.5, 5.8], "RPBE": [-0.27, 0.98, 2.9, 4.6, 5.8], "log10_prefactor": 13.2}, {"step": "CCHCHC* → CHCHC* + C*", "times": "2", "rev-vdW-DF2": [0.53, 1.65, -3.9, -0.9, 1.2], "r²SCAN+rVV10": [0.42, 1.69, -4.3, -1.3, 0.9], "optB88-vdW": [0.54, 1.65, -4.0, -0.9, 1.2], "RPBE": [0.57, 1.69, -4.3, -1.2, 0.9], "bonds_at_the_saddle": "C–C 2.13 Å", "log10_prefactor": 13.6}, {"step": "N(CH3)2* → CH3NCH2* + H*", "times": "3/2", "rev-vdW-DF2": [-0.54, 0.39, 9.7, 10.3, 10.7], "r²SCAN+rVV10": [-0.6, 0.35, 10.1, 10.6, 10.9], "optB88-vdW": [-0.48, 0.48, 8.7, 9.5, 10.0], "RPBE": [-0.46, 0.46, 8.9, 9.6, 10.1], "bonds_at_the_saddle": "C–H 1.40 Å", "log10_prefactor": 13.6}, {"step": "CH3NCH2* → CH3NCH2(g)", "times": "3/2", "rev-vdW-DF2": [1.98, 1.98, -1.9, 1.6, 4.1], "r²SCAN+rVV10": [2.27, 2.27, -4.9, -0.9, 1.9], "optB88-vdW": [1.9, 1.9, -1.1, 2.3, 4.6], "RPBE": [0.85, 0.85, 10.2, 11.6, 12.6], "log10_prefactor": 19.0}, {"step": "CHCHC* → CHC* + CH*", "times": "2", "rev-vdW-DF2": [0.0, 1.27, 0.6, 2.9, 4.5], "r²SCAN+rVV10": [-0.08, 1.32, 0.2, 2.5, 4.1], "optB88-vdW": [0.05, 1.3, 0.4, 2.7, 4.3], "RPBE": [0.01, 1.29, 0.5, 2.8, 4.4], "bonds_at_the_saddle": "C–C 2.00 Å", "log10_prefactor": 14.1}, {"step": "CHC* → CH* + C*", "times": "2", "rev-vdW-DF2": [-0.72, 0.72, 5.1, 6.4, 7.3], "r²SCAN+rVV10": [-0.79, 0.73, 5.1, 6.4, 7.3], "optB88-vdW": [-0.68, 0.74, 5.0, 6.3, 7.2], "RPBE": [-0.65, 0.76, 4.8, 6.1, 7.1], "bonds_at_the_saddle": "C–C 2.29 Å", "log10_prefactor": 12.8}, {"step": "NH2* → NH* + H*", "times": "8", "rev-vdW-DF2": [-0.21, 1.04, 3.8, 5.5, 6.6], "r²SCAN+rVV10": [-0.25, 1.05, 3.7, 5.4, 6.6], "optB88-vdW": [-0.19, 1.1, 3.2, 5.0, 6.2], "RPBE": [-0.15, 1.13, 2.9, 4.7, 6.0], "bonds_at_the_saddle": "N–H 1.36 Å", "log10_prefactor": 14.6}, {"step": "CH* → C* + H*", "times": "13", "rev-vdW-DF2": [0.47, 1.1, 2.6, 4.5, 5.8], "r²SCAN+rVV10": [0.37, 1.05, 3.2, 4.9, 6.2], "optB88-vdW": [0.5, 1.9, 3.9, 5.3], "RPBE": [0.54, 1.9, 3.9, 5.3], "bonds_at_the_saddle": "C–H 1.53 Å", "log10_prefactor": 14.2}, {"step": "CCHCHCCHC* + C* → CCHCHC(C)CHC*", "times": "18", "rev-vdW-DF2": [-0.07, 1.39, -2.1, 0.5, 2.3], "r²SCAN+rVV10": [0.01, 1.43, -2.6, 0.1, 1.9], "optB88-vdW": [-0.04, 1.46, -2.8, -0.1, 1.8], "RPBE": [-0.05, 1.56, -3.9, -1.1, 1.0], "bonds_at_the_saddle": "C–C 2.71 Å", "log10_prefactor": 12.7}, {"step": "NH* → H* + N*", "times": "8", "rev-vdW-DF2": [0.21, 1.19, 2.1, 4.1, 5.5], "r²SCAN+rVV10": [0.14, 1.21, 2.0, 4.0, 5.4], "optB88-vdW": [0.23, 1.24, 1.6, 3.7, 5.1], "RPBE": [0.23, 1.2, 2.1, 4.1, 5.5], "bonds_at_the_saddle": "N–H 1.41 Å", "log10_prefactor": 14.6}, {"step": "N(CH3)2* + H* → HN(CH3)2*", "times": "13/2", "rev-vdW-DF2": [-0.33, 0.76, 5.8, 7.2, 8.1], "r²SCAN+rVV10": [-0.28, 0.91, 4.2, 5.8, 7.0], "optB88-vdW": [-0.39, 0.74, 6.0, 7.3, 8.3], "RPBE": [-0.54, 0.65, 7.0, 8.1, 8.9], "bonds_at_the_saddle": "N–H 1.62 Å", "log10_prefactor": 13.8}, {"step": "HN(CH3)2* → HN(CH3)2(g)", "times": "13/2", "rev-vdW-DF2": [1.56, 1.56, 1.8, 4.5, 6.3], "r²SCAN+rVV10": [1.81, 1.81, -0.8, 2.3, 4.5], "optB88-vdW": [1.58, 1.58, 1.6, 4.3, 6.2], "RPBE": [0.54, 0.54, 12.6, 13.1, 13.1], "log10_prefactor": 18.2}, {"step": "C* + N* → CN*", "times": "8", "rev-vdW-DF2": [0.52, 2.03, -7.8, -4.0], "r²SCAN+rVV10": [0.6, 2.18, -9.3, -5.3, -2.5], "optB88-vdW": [0.37, 2.03, -7.7, -4.0], "RPBE": [0.28, 1.96, -7.0, -3.4, -0.8], "bonds_at_the_saddle": "C–N 1.79 Å", "log10_prefactor": 13.8}, {"step": "CN* + H* → CNH*", "times": "8", "rev-vdW-DF2": [-0.43, 0.81, 4.3, 5.7, 6.7], "r²SCAN+rVV10": [-0.3, 0.97, 2.7, 4.3, 5.5], "optB88-vdW": [-0.46, 0.92, 3.2, 4.8, 5.9], "RPBE": [-0.62, 0.93, 3.1, 4.7, 5.8], "bonds_at_the_saddle": "N–H 1.45 Å", "log10_prefactor": 12.8}, {"step": "CNH* + H* → CHNH*", "times": "8", "rev-vdW-DF2": [-0.14, 0.81, 2.3, 3.7, 4.8], "r²SCAN+rVV10": [-0.09, 0.77, 2.7, 4.1, 5.0], "optB88-vdW": [-0.12, 0.9, 2.6, 3.8], "RPBE": [0.06, 1.05, -0.2, 1.7, 3.0], "bonds_at_the_saddle": "C–H 1.38 Å", "log10_prefactor": 10.9}, {"step": "CHNH* + H* → CH2NH*", "times": "8", "rev-vdW-DF2": [0.17, 0.88, 3.3, 4.9, 6.0], "r²SCAN+rVV10": [0.24, 0.93, 2.7, 4.4, 5.6], "optB88-vdW": [0.18, 0.95, 2.5, 4.3, 5.5], "RPBE": [0.22, 0.93, 2.7, 4.4, 5.6], "bonds_at_the_saddle": "C–H 1.30 Å", "log10_prefactor": 12.6}, {"step": "CH2NH* → CH2NH(g)", "times": "8", "rev-vdW-DF2": [1.91, 1.91, -1.3, 2.1, 4.4], "r²SCAN+rVV10": [2.17, 2.17, -4.1, -0.3, 2.4], "optB88-vdW": [1.81, 1.81, -0.2, 2.9, 5.2], "RPBE": [1.0, 1.0, 8.4, 10.1, 11.2], "log10_prefactor": 18.9}]}]}, "competing_reactions": {"fastest_steps_of_each_reactant_and_ligand": {"Ir(EtCp)(cod)*": [{"step": "Ir(EtCp)(cod)* → Ir(cyclo[CCH2CH2CHCHCH2CH2CH])(EtCp)* + H*", "values": "as above"}, {"step": "Ir(EtCp)(cod)* → Ir(cyclo[C(CHCH3)CHCHCHCH])(cod)* + H*", "rev-vdW-DF2": [-2.92, 0.54, 8.8, 9.5, 9.9], "r²SCAN+rVV10": [-3.35, 0.43, 10.0, 10.4, 10.8], "optB88-vdW": [-2.7, 0.67, 7.4, 8.3, 9.0], "RPBE": [-1.21, 1.11, 2.7, 4.4, 5.7], "bonds_at_the_saddle": "C–H 1.53 Å", "log10_prefactor": 14.2}, {"step": "Ir(EtCp)(cod)* → Ir(EtCp)(cod)(g)", "rev-vdW-DF2": [1.34, 1.34, 4.5, 6.8, 8.4], "r²SCAN+rVV10": [1.66, 1.66, 1.1, 4.0, 6.0], "optB88-vdW": [1.46, 1.46, 3.2, 5.7, 7.5], "RPBE": [-0.24, 0.0, 13.0, 13.1, 13.1], "log10_prefactor": 18.6}], "(CH3)2NNH2*": [{"step": "(CH3)2NNH2* → N(CH3)2* + NH2*", "values": "as above"}, {"step": "(CH3)2NNH2* → CH3N(CH2)NH2* + H*", "rev-vdW-DF2": [-0.43, 0.74, 7.0, 8.1, 8.9], "r²SCAN+rVV10": [-0.52, 0.77, 6.7, 7.9, 8.7], "optB88-vdW": [-0.35, 0.8, 6.3, 7.6, 8.4], "RPBE": [-0.29, 0.68, 7.5, 8.6, 9.3], "bonds_at_the_saddle": "C–H 1.52 Å", "log10_prefactor": 14.6}, {"step": "(CH3)2NNH2* → (CH3)2NNH2(g)", "rev-vdW-DF2": [1.85, 1.85, -0.4, 2.8, 5.0], "r²SCAN+rVV10": [2.19, 2.19, -4.1, -0.2, 2.4], "optB88-vdW": [1.83, 1.83, -0.2, 3.0, 5.2], "RPBE": [0.47, 0.47, 13.0, 13.1, 13.1], "log10_prefactor": 19.0}], "(EtCp)*": [{"step": "(EtCp)* → cyclo[C(CHCH3)CHCHCHCH]* + H*", "rev-vdW-DF2": [-0.56, 0.42, 9.7, 10.3, 10.8], "r²SCAN+rVV10": [-0.69, 0.35, 10.5, 10.9, 11.3], "optB88-vdW": [-0.5, 0.51, 8.7, 9.5, 10.0], "RPBE": [-0.36, 0.56, 8.2, 9.0, 9.7], "bonds_at_the_saddle": "C–H 1.39 Å", "log10_prefactor": 14.0}], "cod*": [{"step": "cod* → cyclo[CCH2CH2CHCHCH2CH2CH]* + H*", "rev-vdW-DF2": [-0.43, 0.13, 12.6, 12.6, 12.6], "r²SCAN+rVV10": [-0.46, 0.09, 13.0, 12.9, 12.9], "optB88-vdW": [-0.35, 0.25, 11.3, 11.5, 11.7], "RPBE": [-0.35, 0.22, 11.5, 11.8, 11.9], "bonds_at_the_saddle": "C–H 1.46 Å", "log10_prefactor": 13.7}, {"step": "cod* → cod(g)", "rev-vdW-DF2": [2.07, 2.07, -2.9, 0.9, 3.6], "r²SCAN+rVV10": [2.54, 2.54, -7.9, -3.2, 0.1], "optB88-vdW": [1.95, 1.95, -1.6, 2.0, 4.5], "RPBE": [-0.05, 0.0, 13.0, 13.1, 13.1], "log10_prefactor": 19.2}]}, "the_precursor_alone": {"about": "One dose and purge of the precursor on the clean face at 400 °C, in rev-vdW-DF2's simulation.", "gases_given_off_less_taken_up_per_nm2": {"H2(g)": 8.6, "Ir(EtCp)(cod)(g)": -1.3}, "left_on_each_nm2": {"CCHCHC*": 2.1, "CCHCHCCHC*": 1.3, "CCHCHC(C)CHC*": 0.38}, "one_of_its_routes": "Ir(EtCp)(cod)(g) → Ir(s) + CCHCHC(C)CHC* + 2 CCHCHC* + 7 H2(g)", "steps": [{"step": "Ir(EtCp)(cod)(g) → Ir(EtCp)(cod)*", "values": "as above"}, {"step": "Ir(EtCp)(cod)* → Ir(cyclo[CCH2CH2CHCHCH2CH2CH])(EtCp)* + H*", "values": "as above"}, {"step": "Ir(cyclo[CCH2CH2CHCHCH2CH2CH])(EtCp)* → Ir(EtCp)* + cyclo[CCH2CH2CHCHCH2CH2CH]*", "values": "as above"}, {"step": "cyclo[CCH2CH2CHCHCH2CH2CH]* → cyclo[CCH2CH2CHCCH2CH2CH]* + H*", "values": "as above"}, {"step": "cyclo[CCH2CH2CHCCH2CH2CH]* → cyclo[CCH2CH2CHCCHCH2CH]* + H*", "values": "as above"}, {"step": "cyclo[CCH2CH2CHCCHCH2CH]* → cyclo[CCCH2CH2CCHCH2CH]* + H*", "values": "as above"}, {"step": "Ir(EtCp)* → Ir(cyclo[C(CHCH3)CHCHCHCH])* + H*", "values": "as above"}, {"step": "cyclo[CCCH2CH2CCHCH2CH]* → cyclo[CCCH2CH2CCCH2CH]* + H*", "values": "as above"}, {"step": "Ir(cyclo[C(CHCH3)CHCHCHCH])* → Ir* + cyclo[C(CHCH3)CHCHCHCH]*", "values": "as above"}, {"step": "cyclo[CCCH2CH2CCCH2CH]* → CCH2CH2CCCH2CHC*", "values": "as above"}, {"step": "CCH2CH2CCCH2CHC* → CCH2CH2CCCHCHC* + H*", "values": "as above"}, {"step": "cyclo[C(CHCH3)CHCHCHCH]* → cyclo[C(CHCH2)CHCHCHCH]* + H*", "rev-vdW-DF2": [-0.11, 0.69, 6.5, 7.6, 8.4], "r²SCAN+rVV10": [-0.17, 0.67, 6.8, 7.9, 8.6], "optB88-vdW": [-0.03, 0.81, 5.4, 6.7, 7.6], "RPBE": [0.09, 0.87, 4.6, 6.1, 7.1], "bonds_at_the_saddle": "C–H 1.48 Å", "log10_prefactor": 13.7}, {"step": "cyclo[C(CHCH2)CHCHCHCH]* → cyclo[C(CHCH)CHCHCHCH]* + H*", "rev-vdW-DF2": [0.07, 0.71, 6.8, 8.0, 8.8], "r²SCAN+rVV10": [-0.05, 0.63, 7.7, 8.7, 9.4], "optB88-vdW": [0.15, 0.82, 5.6, 7.0, 7.9], "RPBE": [0.12, 0.77, 6.1, 7.4, 8.3], "bonds_at_the_saddle": "C–H 1.47 Å", "log10_prefactor": 14.2}, {"step": "CCH2CH2CCCHCHC* → CCH2CH2C* + CCHCHC*", "values": "as above"}, {"step": "cyclo[C(CHCH)CHCHCHCH]* → cyclo[C(CHC)CHCHCHCH]* + H*", "rev-vdW-DF2": [0.06, 0.56, 8.6, 9.4, 10.0], "r²SCAN+rVV10": [0.03, 0.53, 8.9, 9.7, 10.3], "optB88-vdW": [0.1, 0.62, 8.0, 8.9, 9.6], "RPBE": [0.09, 0.58, 8.3, 9.2, 9.8], "bonds_at_the_saddle": "C–H 1.54 Å", "log10_prefactor": 14.3}, {"step": "cyclo[C(CHC)CHCHCHCH]* → cyclo[C(CHC)CCHCHCH]* + H*", "rev-vdW-DF2": [0.53, 1.11, 2.8, 4.6, 5.9], "r²SCAN+rVV10": [0.48, 1.11, 2.7, 4.6, 5.9], "optB88-vdW": [0.61, 1.22, 1.5, 3.6, 5.0], "RPBE": [0.58, 1.19, 1.9, 3.9, 5.3], "bonds_at_the_saddle": "C–H 1.56 Å", "log10_prefactor": 14.3}, {"step": "cyclo[C(CHC)CCHCHCH]* → cyclo[C(CHC)CCCHCH]* + H*", "rev-vdW-DF2": [0.47, 1.09, 3.6, 5.5, 6.9], "r²SCAN+rVV10": [0.55, 1.16, 3.0, 5.0, 6.4], "optB88-vdW": [0.32, 1.01, 4.5, 6.3, 7.5], "RPBE": [0.08, 0.84, 6.3, 7.8, 8.8], "bonds_at_the_saddle": "C–H 1.49 Å", "log10_prefactor": 15.2}, {"step": "cyclo[C(CHC)CCCHCH]* → CCHCHC(C)CHC*", "note": "Its top is the highest of several saddles.", "rev-vdW-DF2": [-0.96, 0.18, 11.5, 11.8, 12.0], "r²SCAN+rVV10": [-1.16, 0.16, 11.7, 11.9, 12.1], "optB88-vdW": [-0.8, 0.26, 10.6, 11.0, 11.3], "RPBE": [-0.69, 0.26, 10.6, 11.0, 11.3], "bonds_at_the_saddle": "C–C 1.81 Å", "log10_prefactor": 13.3}, {"step": "CCH2CH2C* → CCH2CHC* + H*", "values": "as above"}, {"step": "CCH2CHC* → CCHCHC* + H*", "values": "as above"}, {"step": "2 H* → H2*", "times": "7", "rev-vdW-DF2": [0.96, 1.01, 4.0, 6.0, 7.3], "r²SCAN+rVV10": [1.18, 1.19, 2.2, 4.4, 6.0], "optB88-vdW": [0.88, 0.95, 4.7, 6.5, 7.8], "RPBE": [0.77, 0.93, 4.9, 6.7, 7.9], "bonds_at_the_saddle": "H–H 0.76 Å", "log10_prefactor": 14.9}, {"step": "H2* → H2(g)", "times": "7", "rev-vdW-DF2": [0.05, 0.05, 11.1, 11.0, 11.0], "r²SCAN+rVV10": [0.06, 0.06, 11.0, 10.9, 10.9], "optB88-vdW": [0.06, 0.06, 11.0, 10.9, 10.9], "RPBE": [-0.02, 0.0, 11.8, 11.6, 11.5], "log10_prefactor": 11.4}, {"step": "Ir* → Ir(s)", "values": "as above"}]}, "by_thermodynamics": {"about": "Each reactant's most favourable overall reaction by itself or with the film, whatever its rate, among the calculated solids and this network's gases, by rev-vdW-DF2's free energy at 300 °C.", "Ir(EtCp)(cod)": {"reaction": "Ir(EtCp)(cod)(g) → Ir(s) + 39/4 C(s) + 21/4 CH4(g)", "electronic energy, and free energy at 200, 300 and 400 °C with each gas at 1 bar, in eV": {"rev-vdW-DF2": [-5.79, -8.85, -9.42, -9.96], "r²SCAN+rVV10": [-5.97, -9.03, -9.59, -10.14], "optB88-vdW": [-5.98, -9.04, -9.61, -10.15], "RPBE": [-5.19, -8.25, -8.82, -9.37]}, "agreement": "The functionals agree on the sign at 300 °C, where they differ by up to 0.79 eV, or 8% of its mean size."}, "(CH3)2NNH2": {"reaction": "(CH3)2NNH2(g) → N2(g) + 2 CH4(g)", "electronic energy, and free energy at 200, 300 and 400 °C with each gas at 1 bar, in eV": {"rev-vdW-DF2": [-1.71, -3.26, -3.54, -3.81], "r²SCAN+rVV10": [-1.76, -3.32, -3.59, -3.87], "optB88-vdW": [-1.83, -3.38, -3.66, -3.94], "RPBE": [-2.3, -3.86, -4.13, -4.41]}, "agreement": "The functionals agree on the sign at 300 °C, where they differ by up to 0.59 eV, or 16% of its mean size."}}, "decomposition_in_the_gas": {"method": "Single points in Gaussian bases in our DFT code, on PBE0-D3(BJ) structures, for the single steps that a search with the learned potential OrbMol-v2 found likeliest. Saddles have transition-state theory's rates, and bonds that break without one a ceiling, from rejoining at every collision. The rates are for 10 Pa of the vapour in 100 Pa of N2, and are forward ones alone, so less is lost where the products rejoin. Surfaces, chains and routes of several steps aren't counted, and can be far faster. Against 5 measured rates of silanes' and aluminium alkyls' eliminations at high pressure, the rates were off by a mean factor of 18.1 in ωB97M-V, 19.8 in PBE0-D3(BJ) and 86.0 in r²SCAN-D4. As free-energy barriers, in ωB97M-V, 8 differences between them of over 0.2 eV (0.68 on average) were 29% off, and 100% had the right sign. So ωB97M-V missed our pass mark (tenfold, with differences under 50% off and 85% right in sign). No transition metal's rate was checked, nor the slowing at low pressure. These rates aren't in the simulation.", "Ir(EtCp)(cod)": {"fastest_at_400_°C": "Ir(EtCp)(cod) → Ir(cyclo[C(CH2)CHCHCHCH])(cod) + CH3", "doubts": ["A cyclic diene can pass its hydrogens to the metal and on to another ligand, or lose them as H2, in several steps, which the total lacks."], "log10 of a ceiling on the calculated channels' forward rate per second at 200, 300 and 400 °C": {"ωB97M-V": [-18.6, -12.0, -7.3], "PBE0-D3(BJ)": [-16.9, -10.6, -6.1], "r²SCAN-D4": [-13.4, -7.7, -3.7], "ωB97M(2)": [-18.9, -12.2, -7.5]}}, "(CH3)2NNH2": {"fastest_at_400_°C": "(CH3)2NNH2 → N(CH3)2 + NH2", "log10 of a ceiling on the calculated channels' forward rate per second at 200, 300 and 400 °C": {"ωB97M-V": [-9.6, -4.9, -1.7], "PBE0-D3(BJ)": [-8.5, -4.0, -1.1], "r²SCAN-D4": [-6.3, -2.5, 0.1], "ωB97M(2)": [-10.2, -5.3, -2.0], "CCSD(T)": [-9.4, -4.7, -1.6]}}}}, "simulated_growth": {"about": "Simulated every 25 °C. Growth is the metal's atoms a nm² in the last cycle, and counts from 0.15. It's unlimited, as in chemical vapour deposition, if it's over 30 or if a dose of the precursor by itself still deposits over a quarter as much after 200 to 1,900 s of it, on the shared steps, which lack any traps or routes that this cycle's add. That deposit may then still be changing, by tenfold or more. What one reactant deposits otherwise is named at about that share, and etching is a net loss of the metal. Such rates assume an endless supply of gas. Self-limited growth needn't be saturated, since the cycle may clear the residues that stop a reactant by itself. A window is where growth is self-limited, the metal's share of the deposit is within 9 at.% of the film's, the precursor doesn't go on depositing with its residues, and no foreign solid is named. One is named only if it's favoured at the end of every dose (in unlimited growth, of the precursor's), among the elements and the incomplete set of compounds, nearly all binary, that were calculated. The face also has to hold over one atom a nm² of each of its foreign elements, even if only in whole ligands, so a solid may be favoured within a window too. Of several, the one that gains most for each of its atoms is named, though another may be more stable. All four functionals put every checked deposition from a halide, a carbonyl or RuO4 too far uphill, by about half of its enthalpy's mean size, so a lack of growth, or etching, may be false even where they agree.", "doubt": "The precursor's carbon has no sink in the model's main runs, so any that stays shuts the face, and limits the growth by assumption. A lack of deposition by the precursor alone, or a window's upper end, is therefore no sign that it's stable. In the other limit, if its carbon can also become graphite with no barrier, which may be too easy, the precursor alone first goes on depositing at 350 °C in rev-vdW-DF2. Only bare C atoms and chains become graphite, so any other fragments can jam the face, and delay that by over 100 K.", "rev-vdW-DF2": {"outcomes": {"50 to 650 °C": "no growth of Ir, with solid C favoured"}, "°C": [100, 150, 200, 250, 300, 350, 400], "Ir in a cycle": [0, 0, 0, 0, 0, 0, 0], "Ir from the precursor alone, with no sink for its carbon": [0, 0, 0, 0, 0, 0, 0], "Ir from the precursor alone, if its residues can form solids, and its carbon graphite, with no barrier": [0, 0, 0, 0, 0, 0.86, 2.1], "C left in broken ligands by its first dose": [12, 14, 20, 20, 20, 20, 19], "at_400_°C_where_the_cycles_give_no_growth": {"left_on_each_nm2": {"N*": 4.4, "CCHCHCCHC*": 2.1, "CCHCHC*": 1.5, "CCHCHC(C)CHC*": 0.18}, "most_limiting_step": "Ir(EtCp)(cod)* → Ir(cyclo[C(CHCH3)CHCHCHCH])(cod)* + H*, in the dose and purge of Ir(EtCp)(cod). Its barrier on the bare face is 0.54 eV. Made ten times faster both ways, it raises the growth a few cycles later from 0.00057 to 0.0045, the most of 71 tried that pile up no residue. Over the last 20 of 200 more cycles the mean growth is 0.0019 with that haste, and 0.00057 without."}}, "r²SCAN+rVV10": {"outcomes": {"50 to 525 °C": "no growth of Ir, with solid C favoured", "550 to 650 °C": "self-limited growth, with solid C favoured"}, "°C": [100, 150, 200, 250, 300, 350, 400], "Ir in a cycle": [0, 0, 0, 0, 0, 0, 0], "Ir from the precursor alone, with no sink for its carbon": [0, 0.015, 0, 0, 0, 0, 0], "Ir from the precursor alone, if its residues can form solids, and its carbon graphite, with no barrier": [0, 0.015, 0, 0, 0, 0, 0], "C left in broken ligands by its first dose": [12, 12, 19, 21, 21, 21, 20], "at_400_°C_where_the_cycles_give_no_growth": {"left_on_each_nm2": {"N*": 3.9, "CCHCHCCHC*": 2.0, "CCHCHC*": 1.9, "CCH2CH2CCCHCHC*": 0.092}}}, "optB88-vdW": {"outcomes": {"50 to 550 °C": "no growth of Ir, with solid C favoured", "575 to 600 °C": "self-limited growth, with solid C favoured", "625 to 650 °C": "no growth of Ir, with solid C favoured"}, "°C": [100, 150, 200, 250, 300, 350, 400], "Ir in a cycle": [0, 0, 0, 0, 0, 0, 0], "Ir from the precursor alone, with no sink for its carbon": [0, 0, 0, 0, 0, 0, 0], "Ir from the precursor alone, if its residues can form solids, and its carbon graphite, with no barrier": [0, 0, 0, 0, 0, 1.9], "C left in broken ligands by its first dose": [11, 15, 21, 21, 21, 21, 20], "at_400_°C_where_the_cycles_give_no_growth": {"left_on_each_nm2": {"N*": 3.9, "CCHCHCCHC*": 2.1, "CCHCHC*": 1.7, "CCH2CH2CCCHCHC*": 0.12}}}, "RPBE": {"outcomes": {"50 to 250 °C": "no growth of Ir, with solid C favoured", "275 to 650 °C": "no growth of Ir"}, "°C": [100, 150, 200, 250, 300, 350, 400], "Ir in a cycle": [0, 0, 0, 0, 0, 0, 0], "Ir from the precursor alone, with no sink for its carbon": [0, 0, 0, 0, 0, 0, 0], "Ir from the precursor alone, if its residues can form solids, and its carbon graphite, with no barrier": [0, 0, 0, 0, 0, 0, 0], "C left in broken ligands by its first dose": [0, 0, 0, 0, 0, 0, 0], "at_400_°C_where_the_cycles_give_no_growth": {"left_on_each_nm2": {"N*": 3.9, "CN*": 0.34}}}, "rev-vdW-DF2, if every adsorbate crowds every other": {"50 to 100 °C": "no growth of Ir", "125 to 400 °C": "no growth of Ir, with solid C favoured", "425 to 475 °C": "self-limited growth, with solid C favoured", "500 to 650 °C": "self-limited growth"}}, "one_simulated_cycle": {"about": "Cycle 100 of rev-vdW-DF2's simulation at 400 °C, on each nm². Only the largest amounts are given.", "doses": [{"dose": "Ir(EtCp)(cod)", "gases_given_off_less_taken_up": {"N2(g)": 0.12, "HCN(g)": 0.025}, "left_after_its_purge": {"N*": 4.1, "CCHCHCCHC*": 2.1, "CCHCHC*": 1.5, "CCHCHC(C)CHC*": 0.2}}, {"dose": "(CH3)2NNH2", "gases_given_off_less_taken_up": {"H2(g)": 1100, "(CH3)2NNH2(g)": -770, "CH3NCH2(g)": 700, "N2(g)": 300, "HCN(g)": 150, "NH3(g)": 92}, "left_after_its_purge": {"N*": 4.4, "CCHCHCCHC*": 2.1, "CCHCHC*": 1.5, "CCHCHC(C)CHC*": 0.18}}]}, "simulated_window_up_to_400_°C": {"rev-vdW-DF2": "none", "r²SCAN+rVV10": "none", "optB88-vdW": "none", "RPBE": "none", "agreement": "No functional has one.", "rev-vdW-DF2, if every adsorbate crowds every other": "none"}}